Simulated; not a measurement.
{"formula": "TiS3", "space_group": "P2_1/m", "property": "surface energy and band edges", "of": {"face": "(1 0 0)", "termination": "S, with S at 0.57 Å and Ti at 0.80 Å beneath it as cut"}, "method": {"name": "r²SCAN+rVV10 on a slab, with HSE06 for the band edges that are marked so", "program": "dft", "known_error": "In our tests on ten faces, ionisation energies were on average 0.4 eV off in HSE06 and 0.8 in r²SCAN, and up to 1.1 and 1.7 too low (MgO), and seven faces' affinities 0.3 and 0.4 eV off on average, and up to 0.9 and 1.2; the surface energy is untested."}, "notes": ["Layers, chains or molecules can stay where the learned potential left them, with forces under the limit, so the outer atoms' moves are unsure.", "The cut breaks 6.7 Ti–S (2.65 Å) bonds per nm², for the two new faces together.", "The slab is bare and stoichiometric. A learned potential (PET-OMat) chose its cut and starting positions, from which r²SCAN+rVV10 relaxed it, with its middle held. A reconstruction may have been missed."], "caution": "The crystal's structure or ground state is in some doubt; see the notes after the results.", "structure": {"cell": {"a": 4.996, "b": 3.402, "c": 8.818, "beta": 97.44}, "sites": [["Ti", "2e", 0.2155, 0.25, 0.3476], ["S", "2e", 0.0293, 0.25, 0.822], ["S", "2e", 0.6227, 0.25, 0.8254], ["S", "2e", 0.7381, 0.25, 0.4498]], "relaxed_in": "r²SCAN+rVV10", "starting_structure": "a measured one from the Crystallography Open Database", "slab": {"atoms": 40, "thickness_A": 24.8, "surface_cell": {"a": 3.4, "b": 8.82, "gamma": 90.0}}}, "values": {"surface_energy_J_per_m2": 0.35, "ionisation_energy_eV": 5.38, "electron_affinity_eV": 4.89, "ionisation_energy_hse06_eV": 5.62, "electron_affinity_hse06_eV": 4.53, "gap_at_face_eV": 0.48, "tensile_surface_stress_averaged_over_directions_N_per_m": 0.1, "outer_atoms_move_out_from_slab_middle_A": {"S": 0.13}}, "ground_state": {"method": "r²SCAN+rVV10", "program": "dft", "energy_above_hull_meV_per_atom": 0, "magnetic_order": "none"}, "notes_on_the_results": {"notes": ["The remaining notes are on the crystal's structure and ground state.", "Learned potentials relaxed some other structures of this formula and put them higher, and DFT didn't calculate them, so one may still be lower.", "In r²SCAN+rVV10, a gap as narrow as this crystal's is often half the real one, or less."]}, "run_times": {"this_property": ["The learned potential PET-OMat, first guess at the structure, which DFT may not use (8 atoms): 9 s on 4 vCPUs (Intel Xeon).", "The learned potential PET-OMat, screening and relaxations of candidate slabs, 3 runs (at most 128 atoms): from 49 s (1 face) to 2.7 min (13 faces) on 16 vCPUs, summing to 4.7 min.", "r²SCAN+rVV10 relaxation in a fixed cell, 8 runs (cell with vacuum): from 18 s (16 atoms, 35 k-points, 3 steps) to 2.5 min (24 atoms, 21 k-points, 5 steps) on 16 vCPUs, summing to 11 min.", "r²SCAN+rVV10 single point, 8 runs (cell with vacuum): from 9 s (16 atoms, 54 k-points) to 38 s (40 atoms, 36 k-points) on 16 vCPUs (AMD EPYC), summing to 3.1 min.", "r²SCAN+rVV10 single point, 7 runs: from 13 s (8 atoms, 216 k-points) to 65 s (24 atoms, 10 k-points, cell with vacuum) on 4 vCPUs, summing to 4.3 min.", "r²SCAN+rVV10 single point with band energies, 4 runs (cell with vacuum): from 34 s (24 atoms, 54 k-points, bands at 37 k-points) to 1.7 min (40 atoms, 27 k-points, bands at 23 k-points) on 16 vCPUs (AMD EPYC), summing to 4.0 min.", "r²SCAN+rVV10 single point with band energies, 2 runs (8 atoms, bands at 1 k-point): 9 s (120 k-points) and 11 s (150 k-points) on 4 vCPUs (AMD EPYC).", "HSE06 single point with band energies (8 atoms, 120 k-points, bands at 2 k-points): 42 s on 16 vCPUs (AMD EPYC).", "HSE06 single point, 4 runs (cell with vacuum): from 87 s (16 atoms, 20 k-points) to 5.9 min (24 atoms, 10 k-points) on 16 vCPUs, summing to 12 min.", "Together these used 9.9 vCPU-hours.", "These runs were for 4 cuts of its faces together."]}}